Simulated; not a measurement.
{"formula": "MgVF4", "space_group": "Cmmm", "property": "Bader charges", "method": {"name": "r²SCAN+U (U = 1 eV on V), with Bader's analysis of the density", "program": "our DFT code", "known_error": "In our tests on over 100 crystals, our DFT code's and VASP's mean charges of an element differed by 0.01 e in the median, and by about 0.3 e at most, in perchlorates, where our DFT code's match a calculation with all the electrons."}, "notes": ["A Bader charge is not an oxidation state: in a salt it's usually smaller, and in an alloy it also counts how the atoms share the space.", "Our own script averages the atoms' charges, and gives any maximum of the density on a bond between two like atoms of a non-metal or metalloid to those atoms.", "The remaining notes are on the crystal's structure and ground state.", "In our tests on five chlorides and bromides, the gap in r²SCAN with a U was up to 1.5 eV too narrow. We have tested no fluoride, whose gap may be several eV too narrow.", "r²SCAN+U can choose the wrong magnetic order, or give one to a crystal that really has none."], "structure": {"cell": {"a": 6.733, "b": 6.71, "c": 3.103}, "sites": [["Mg", "2a", 0, 0, 0], ["V", "2c", 0.5, 0, 0.5], ["F", "4g", 0.2931, 0, 0], ["F", "4j", 0, 0.1896, 0.5]], "relaxed_in": "r²SCAN+U (U = 1 eV on V)", "starting_structure": "a calculated one from the Alexandria database"}, "values": {"mean_charges_e": {"Mg": 1.8, "V": 1.63, "F": -0.86}, "mean_basin_volumes_Å3": {"Mg": 4.5, "V": 10.2, "F": 13.8}}, "ground_state": {"method": "r²SCAN+U", "program": "our DFT code", "energy_above_hull_meV_per_atom": 5, "magnetic_order": "antiferromagnetic"}, "run_times": {"this_property": ["Our DFT code, r²SCAN+U single point with Bader charges (12 atoms, 256 k-points, spin-polarised): 18 s on 16 vCPUs (AMD EPYC)."]}}